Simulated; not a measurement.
{"material": "amorphous SiO₂/largely crystalline HfO₂ with an oxide layer of 75% Ti and 25% Bi", "family": "dipole layers between amorphous silica and largely crystalline hafnia", "design": {"dopant": "Ti", "codopant": "Bi", "share": 25}, "added_cations_1e14_per_cm2": {"Bi": 1.81, "Ti": 5.44}, "method": "Learned potentials made this structure. NEP89 quenched the two films, and PET-MAD relaxed them, and then, with every mass set to 25 u, melted the middle of the stack at 5000 K, held it at 3200 K for 4.5 ps, cooled it to 1400 K in 9 ps and then to 100 K, and relaxed it. r²SCAN at 500 eV (PAW, Γ point, dipole correction) then relaxed it for up to 12 steps, towards 0.12 eV/Å. Atoms tagged 0 stayed where the potentials put them, and those tagged 2 moved as one body. The undoped stacks' and crystalline oxides' values were calculated beforehand in the DFT code, with the same PAW files. A threshold shift is the vacuum step of a blank, which is the same stack with a layer of HfO₂, less this stack's.", "check_against_measurements": "This method missed its check: for six elements, differences between mean shifts were 0.32 V off, where 0.25 was allowed and predicting no change gives 0.44. That supports a large change's direction, and not its size. The other quantities are unchecked. No measured shift was compared for Bi. Measured with Ti alone, in other stacks: about +0.25 V for 1 nm of its oxide (Maeng et al., Applied Physics Letters 96, 082905, 2010).", "limits": "There is no silicon channel, gate metal or fixed charge, and the layer was put at the interface by hand. The potentials have no explicit long-range electrostatics. PET-MAD's energies favour large dipoles more than r²SCAN's do, so it probably exaggerates differences between layers. The slab's free faces can set its gap. The melt's height is fixed by an assumed volume for each oxide, which the added thickness mostly repeats.", "note": "This is one small glass. Its step scatters from glass to glass by 0.6 to 1.2 V, depending on the layer, so only the mean of many is a prediction. A state's shares are as the DFT code divides it among the atoms, and another division would give other shares.", "zero_of_the_shifts": "The blank only adds HfO₂ to HfO₂, which should shift nothing, yet its vacuum step lies 0.26 ± 0.05 V from that of the stack with no layer, for an unknown cause. So the zero of these shifts is unsure by about that much, and those from the blank were mostly more negative than the measured ones.", "threshold_shift_of_all_cells_V": {"mean": -0.28, "standard_error": 0.057, "cells": 126, "mean_from_the_stack_with_no_layer": -0.018}, "r2SCAN": {"vacuum_step_hafnia_less_silica_eV": -1.855, "slab_gap_eV": 3.222, "highest_filled_state_shares": {"Si": 0.01, "O": 0.87, "Hf": 0.01, "Ti": 0.02, "Bi": 0.09}, "lowest_empty_state_shares": {"Si": 0.0, "O": 0.19, "Hf": 0.02, "Ti": 0.77, "Bi": 0.01}, "threshold_shift_V": 0.462, "largest_force_left_eV_per_angstrom": 0.056, "dopants": {"Bi": {"effective_coordination_number": 3.41, "oxygen_bond_angstrom": 2.178, "share_of_its_oxygens_on_Si": 0.8, "share_of_its_oxygens_on_Hf": 0.0}, "Ti": {"effective_coordination_number": 4.87, "oxygen_bond_angstrom": 1.919, "share_of_its_oxygens_on_Si": 0.33, "share_of_its_oxygens_on_Hf": 0.5}}, "Si_O_Si_bridges": 41, "oxygens_on_one_Si": 14, "O_O_bonds": 0}, "structure_from_the_learned_potentials": {"cell_angstrom": [10.5, 10.5, 29.0], "elements": "Si O O O O O O O O O Si Si O Si O O O O O Si O O Si Si Si O O Si O O O O O Si Si Si Si O O O Si O Si O O Si O Si O O O O O O O Si Si O O Si O Si Si O O Si O O O O O Si Hf Hf O Hf Hf O O O Hf O Hf O O O O O O O O O O O Hf Hf O O O O O O O O O O O Hf O O O Hf O Hf Hf O Hf O O Hf O Hf Hf O O Hf O O Hf O O Hf Hf O Hf O O O Hf O Hf O O Hf O O Ti O Bi O Ti Bi O O O Ti O O O O Ti Ti O O O O Ti", "tags": "01001000000011111010000110011010001111010101011010101011001001100001111011121212221222222221112211222112122112121211121212221112211121211112122111111111111111111111111", "positions_angstrom": [[1.001, 0.464, 6.364], [0.951, 9.882, 10.439], [0.733, 9.462, 5.738], [10.414, 1.648, 6.023], [3.578, 8.789, 12.387], [9.079, 9.995, 8.702], [3.467, 5.588, 7.577], [7.79, 6.24, 5.376], [2.524, 7.428, 5.751], [0.857, 7.606, 7.689], [3.625, 1.691, 6.828], [9.263, 5.832, 5.959], [0.368, 0.463, 12.945], [5.311, 8.49, 16.476], [5.855, 2.358, 12.598], [8.303, 10.23, 14.079], [7.641, 6.51, 11.515], [1.061, 4.887, 7.926], [3.503, 0.911, 13.111], [0.24, 6.236, 8.319], [2.949, 3.075, 7.315], [9.174, 3.035, 8.056], [0.988, 7.881, 6.087], [7.414, 4.977, 11.15], [2.32, 3.392, 11.129], [4.939, 6.402, 5.428], [7.831, 2.153, 5.998], [0.772, 0.726, 11.421], [0.178, 6.284, 9.96], [4.55, 7.909, 7.509], [4.904, 2.271, 10.028], [6.599, 3.22, 8.056], [0.977, 0.293, 7.97], [2.572, 4.368, 8.189], [5.092, 3.153, 11.393], [10.495, 0.068, 9.255], [0.673, 5.884, 11.479], [7.583, 9.046, 10.558], [10.41, 6.859, 5.367], [3.749, 8.951, 16.698], [3.802, 6.824, 6.544], [7.635, 2.389, 10.251], [9.294, 2.764, 6.432], [8.122, 4.824, 9.71], [5.089, 1.95, 6.16], [6.729, 7.77, 11.099], [2.783, 4.029, 9.716], [7.906, 3.385, 9.033], [1.929, 1.832, 11.132], [3.947, 0.714, 8.062], [6.197, 8.234, 12.53], [9.305, 6.053, 7.583], [10.08, 1.267, 10.361], [6.349, 5.993, 7.538], [1.073, 4.293, 11.59], [4.348, 10.204, 12.381], [7.565, 9.588, 9.032], [6.233, 4.165, 5.602], [1.958, 6.823, 11.766], [6.339, 5.727, 5.932], [6.504, 0.295, 8.807], [4.999, 0.772, 9.386], [2.937, 7.405, 12.911], [2.498, 0.951, 5.917], [7.126, 8.416, 8.013], [6.422, 2.822, 6.469], [9.533, 4.225, 5.707], [10.118, 5.987, 12.702], [5.731, 7.311, 9.879], [3.652, 3.554, 12.019], [4.724, 10.386, 10.768], [5.906, 7.376, 8.244], [1.85, 2.982, 19.389], [8.895, 3.19, 19.434], [8.42, 1.352, 18.682], [8.827, 7.151, 23.205], [5.246, 8.663, 19.441], [1.823, 8.405, 21.62], [3.468, 9.678, 19.859], [1.826, 0.43, 21.815], [3.576, 9.817, 22.104], [5.326, 8.405, 21.622], [9.119, 8.042, 16.264], [0.079, 6.001, 23.628], [3.576, 3.194, 23.575], [8.826, 5.678, 21.818], [0.076, 8.441, 23.577], [5.324, 3.155, 21.619], [7.072, 3.193, 23.574], [7.075, 8.444, 23.58], [3.577, 0.754, 23.629], [1.864, 6.965, 17.908], [3.717, 1.943, 19.21], [0.023, 9.67, 19.901], [3.576, 4.566, 22.104], [0.076, 9.816, 22.106], [0.107, 1.933, 19.656], [1.857, 4.511, 18.039], [0.076, 3.193, 23.573], [7.075, 0.754, 23.633], [1.826, 3.156, 21.619], [7.118, 9.161, 20.012], [4.028, 6.227, 13.285], [3.577, 6.003, 23.631], [6.242, 2.477, 17.89], [8.825, 8.405, 21.622], [5.328, 0.43, 21.814], [10.398, 0.546, 18.173], [5.4, 7.658, 15.065], [5.325, 5.68, 21.815], [8.056, 7.614, 14.668], [7.075, 9.816, 22.108], [3.713, 7.115, 19.452], [1.827, 7.15, 23.202], [5.238, 3.338, 19.435], [0.137, 7.12, 19.741], [7.109, 0.758, 17.223], [8.825, 0.429, 21.819], [9.362, 2.422, 13.947], [5.326, 1.901, 23.202], [6.394, 5.019, 15.408], [8.826, 1.902, 23.204], [5.325, 7.151, 23.204], [7.074, 6.004, 23.628], [8.862, 9.495, 17.772], [3.36, 0.387, 17.816], [3.539, 4.439, 19.954], [0.076, 0.754, 23.629], [1.827, 1.903, 23.202], [1.606, 9.556, 17.87], [1.673, 1.588, 17.793], [1.861, 8.257, 19.502], [7.074, 4.567, 22.104], [0.091, 4.426, 19.978], [0.077, 4.567, 22.103], [4.856, 4.523, 17.783], [7.084, 4.097, 19.985], [9.492, 1.059, 16.335], [8.947, 8.353, 19.496], [1.829, 5.681, 21.812], [0.027, 5.701, 18.204], [3.572, 8.444, 23.574], [8.825, 3.155, 21.62], [1.759, 8.076, 16.125], [6.471, 1.861, 15.519], [6.525, 9.549, 16.031], [9.781, 0.634, 14.563], [3.564, 6.119, 16.25], [9.161, 4.693, 14.058], [0.11, 6.697, 16.23], [6.869, 8.897, 14.106], [7.904, 1.73, 12.21], [0.14, 9.248, 15.608], [9.298, 4.178, 17.782], [5.459, 10.391, 18.228], [3.378, 5.661, 18.203], [5.802, 7.683, 17.783], [2.168, 7.744, 14.278], [8.778, 6.952, 18.029], [4.428, 3.426, 15.04], [5.776, 3.524, 16.237], [4.731, 5.866, 14.912], [5.864, 4.54, 11.059], [3.908, 0.985, 15.977], [5.565, 10.365, 13.531], [8.085, 4.064, 12.346], [4.657, 1.547, 14.45]]}, "structure_after_r2SCAN": {"cell_angstrom": [10.5, 10.5, 29.0], "elements": "Si O O O O O O O O O Si Si O Si O O O O O Si O O Si Si Si O O Si O O O O O Si Si Si Si O O O Si O Si O O Si O Si O O O O O O O Si Si O O Si O Si Si O O Si O O O O O Si Hf Hf O Hf Hf O O O Hf O Hf O O O O O O O O O O O Hf Hf O O O O O O O O O O O Hf O O O Hf O Hf Hf O Hf O O Hf O Hf Hf O O Hf O O Hf O O Hf Hf O Hf O O O Hf O Hf O O Hf O O Ti O Bi O Ti Bi O O O Ti O O O O Ti Ti O O O O Ti", "tags": "01001000000011111010000110011010001111010101011010101011001001100001111011121212221222222221112211222112122112121211121212221112211121211112122111111111111111111111111", "positions_angstrom": [[1.001, 0.464, 6.364], [0.969, 9.845, 10.39], [0.733, 9.462, 5.738], [10.414, 1.648, 6.023], [3.533, 8.788, 12.258], [9.079, 9.995, 8.702], [3.467, 5.588, 7.577], [7.79, 6.24, 5.376], [2.524, 7.428, 5.751], [0.857, 7.606, 7.689], [3.625, 1.691, 6.828], [9.263, 5.832, 5.959], [0.478, 0.418, 12.883], [5.262, 8.528, 16.244], [5.812, 2.416, 12.574], [8.334, 10.189, 14.018], [7.609, 6.519, 11.526], [1.061, 4.887, 7.926], [3.491, 0.892, 12.98], [0.24, 6.236, 8.319], [2.949, 3.075, 7.315], [9.174, 3.035, 8.056], [0.988, 7.881, 6.087], [7.376, 4.988, 11.149], [2.296, 3.37, 11.08], [4.939, 6.402, 5.428], [7.831, 2.153, 5.998], [0.822, 0.693, 11.356], [0.118, 6.276, 9.94], [4.55, 7.909, 7.509], [4.899, 2.272, 10.012], [6.599, 3.22, 8.056], [0.977, 0.293, 7.97], [2.572, 4.368, 8.189], [5.05, 3.185, 11.352], [10.496, 0.046, 9.241], [0.653, 5.836, 11.422], [7.598, 9.025, 10.546], [10.41, 6.859, 5.367], [3.721, 9.066, 16.422], [3.802, 6.824, 6.544], [7.645, 2.378, 10.238], [9.294, 2.764, 6.432], [8.102, 4.824, 9.72], [5.089, 1.95, 6.16], [6.713, 7.762, 11.056], [2.814, 4.054, 9.714], [7.906, 3.385, 9.033], [1.963, 1.8, 11.026], [3.947, 0.714, 8.062], [6.075, 8.272, 12.416], [9.305, 6.053, 7.583], [10.087, 1.236, 10.358], [6.349, 5.993, 7.538], [1.013, 4.228, 11.516], [4.35, 10.17, 12.276], [7.565, 9.588, 9.032], [6.233, 4.165, 5.602], [1.993, 6.723, 11.616], [6.339, 5.727, 5.932], [6.504, 0.295, 8.807], [5.005, 0.781, 9.353], [2.94, 7.374, 12.74], [2.498, 0.951, 5.917], [7.126, 8.416, 8.013], [6.422, 2.822, 6.469], [9.533, 4.225, 5.707], [10.135, 5.956, 12.664], [5.712, 7.293, 9.862], [3.605, 3.538, 12.009], [4.73, 10.362, 10.691], [5.906, 7.376, 8.244], [1.825, 3.134, 19.095], [8.847, 3.339, 19.134], [8.404, 1.476, 18.432], [8.783, 7.311, 22.9], [5.199, 8.802, 19.175], [1.779, 8.565, 21.316], [3.416, 9.824, 19.566], [1.782, 0.591, 21.511], [3.532, 9.978, 21.8], [5.282, 8.566, 21.318], [9.097, 8.166, 15.976], [0.035, 6.161, 23.324], [3.532, 3.354, 23.271], [8.782, 5.839, 21.514], [0.032, 8.601, 23.273], [5.28, 3.315, 21.315], [7.028, 3.353, 23.27], [7.031, 8.604, 23.276], [3.533, 0.914, 23.324], [1.814, 7.078, 17.656], [3.687, 2.092, 18.944], [-0.029, 9.817, 19.613], [3.532, 4.726, 21.8], [0.032, 9.976, 21.802], [0.077, 2.11, 19.378], [1.821, 4.641, 17.733], [0.032, 3.353, 23.269], [7.031, 0.914, 23.329], [1.782, 3.316, 21.315], [7.078, 9.317, 19.712], [4.062, 6.228, 13.118], [3.533, 6.164, 23.327], [6.239, 2.559, 17.67], [8.781, 8.566, 21.318], [5.284, 0.59, 21.51], [10.381, 0.697, 17.929], [5.389, 7.672, 14.87], [5.281, 5.84, 21.511], [8.026, 7.602, 14.441], [7.031, 9.976, 21.804], [3.649, 7.26, 19.188], [1.783, 7.311, 22.898], [5.212, 3.485, 19.146], [0.078, 7.277, 19.448], [7.094, 0.824, 16.996], [8.781, 0.589, 21.515], [9.432, 2.413, 13.726], [5.282, 2.061, 22.898], [6.466, 5.101, 15.249], [8.782, 2.062, 22.9], [5.281, 7.311, 22.9], [7.03, 6.165, 23.324], [8.806, 9.643, 17.473], [3.33, 0.524, 17.572], [3.491, 4.592, 19.658], [0.032, 0.914, 23.325], [1.783, 2.063, 22.898], [1.569, 9.687, 17.589], [1.655, 1.723, 17.538], [1.809, 8.396, 19.22], [7.03, 4.727, 21.8], [0.032, 4.594, 19.674], [0.033, 4.727, 21.799], [4.848, 4.646, 17.512], [7.051, 4.274, 19.687], [9.53, 1.202, 16.118], [8.892, 8.505, 19.196], [1.785, 5.841, 21.508], [-0.027, 5.843, 17.92], [3.528, 8.605, 23.27], [8.781, 3.315, 21.316], [1.759, 8.17, 15.885], [6.494, 1.938, 15.29], [6.493, 9.578, 15.841], [9.851, 0.571, 14.43], [3.521, 6.245, 16.026], [9.214, 4.615, 14.008], [0.078, 6.824, 15.958], [6.827, 8.887, 13.967], [7.888, 1.729, 12.189], [0.148, 9.373, 15.342], [9.251, 4.314, 17.468], [5.421, 10.51, 17.979], [3.346, 5.792, 17.943], [5.725, 7.746, 17.572], [2.12, 7.715, 14.07], [8.731, 7.098, 17.731], [4.453, 3.636, 14.848], [5.833, 3.599, 16.02], [4.715, 5.81, 14.741], [5.82, 4.568, 11.022], [3.924, 1.177, 15.777], [5.559, 10.413, 13.415], [8.007, 4.08, 12.358], [4.658, 1.645, 14.205]]}, "run_times": ["melt and quench of 2 cells with the learned potential PET-MAD, 64 runs (167 atoms): 2,158 to 6,281 s each on 4 vCPUs (AMD EPYC, Intel Xeon).", "r²SCAN relaxation, 128 runs (167 atoms): 103 to 1,185 s each on 16 vCPUs (AMD EPYC, Intel Xeon).", "HSE06 single point, 4 runs (167 atoms): 488 to 725 s each on 16 vCPUs (AMD EPYC, Intel Xeon)."]}